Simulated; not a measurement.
{"formula": "Pd4Pt4Al", "space_group": "I4/mmm", "property": "relaxed structure and formation energy", "method": {"name": "r²SCAN", "program": "dft", "known_error": "On alloys and other crystals with few anions or none in our tests, it missed measured formation enthalpies by 0.05 eV per atom and volumes by 1.5% on average. Its competing phases and elements may have used any of our builds. Put on one zero, their energies agreed within 0.13 meV per atom in nine of ten, but about one magnetic run in fifty ended in another state."}, "notes": ["A learned potential took the relaxation's first steps, and DFT finished it. No distortion of lower symmetry was looked for, except any that an order of spins or orbitals brings, so the crystal may be unstable against one.", "The values with spin–orbit coupling rest on a further run, with no atom moved. All the others leave it out.", "The hull is built from a list of measured and predicted phases of these elements, in the same method. Most of those were relaxed by a learned potential and then loosely by DFT, which in a few left the potential's cell as it was.", "In our tests the cohesive energies of 22 transition metals missed by 0.4 eV per atom on average, and a compound carries its elements' errors in proportion.", "The states at the Fermi level are averaged over about 0.1 eV.", "The formation energy is relative to fcc Pd (ferromagnetic in r²SCAN, unlike the real metal; the moments lower that metal by about 10 meV per Pd atom), fcc Pt and fcc Al."], "values": {"formation_energy_eV_per_atom": -0.321, "energy_above_hull_meV_per_atom": 23, "cohesive_energy_eV_per_atom": 5.07, "band_gap_eV": 0.0, "states_at_fermi_level_per_eV_per_atom": 1.1, "unenhanced_sommerfeld_coefficient_mJ_per_K2_per_mol_of_atoms": 2.59, "density_g_per_cm3": 15.29, "volume_Å3_per_atom": 14.88, "magnetic_order": "none", "formation_energy_with_spin_orbit_eV_per_atom": -0.316, "band_gap_with_spin_orbit_eV": 0.0, "states_at_fermi_level_with_spin_orbit_per_eV_per_atom": 1.13, "dimensions_of_bonding": 3, "is_polar": false, "nearest_neighbours_Å": {"Pt–Pt": 2.7, "Pd–Al": 2.72}, "neighbours": {"Pd": "1 Al at 2.72 Å, 6 Pt (4 at 2.75 and 2 at 2.79 Å) and 5 Pd (4 at 2.80 and 1 at 2.82 Å) [cuboctahedron]", "Pt": "4 Pt (2 at 2.70 and 2 at 2.82 Å), 2 Al at 2.73 Å and 6 Pd (4 at 2.75 and 2 at 2.79 Å) [cuboctahedron]", "Al": "4 Pd at 2.72 Å and 8 Pt at 2.73 Å [cuboctahedron]"}, "shortest_distances_of_other_pairs_Å": {"Al–Al": 3.92}, "lowest_mixture_of_other_formulas": [{"formula": "Pd2Pt5Al", "space_group": "I4/mmm", "share_of_atoms": 0.642, "formation_energy_eV_per_atom": -0.395, "structure_is_by_analogy": true}, {"formula": "Pd5Al", "space_group": "Pnma", "share_of_atoms": 0.185, "formation_energy_eV_per_atom": -0.463, "structure_is_from": "the Materials Project"}, {"formula": "Pd3Pt", "space_group": "Cmmm", "share_of_atoms": 0.173, "formation_energy_eV_per_atom": -0.026, "structure_is_by_analogy": true}], "energy_above_that_mixture_meV_per_atom": 23}, "structure": {"cell": {"a": 8.27, "c": 3.917}, "sites": [["Pd", "8i", 0.3293, 0, 0], ["Pt", "8h", 0.3369, 0.3369, 0], ["Al", "2a", 0, 0, 0]], "relaxed_in": "r²SCAN", "before_relaxation": {"source": "a calculated one from the Alexandria database", "space_group": "I4/mmm", "cell": {"a": 8.335, "c": 3.962}, "sites": [["Pd", "8i", 0.3286, 0, 0], ["Pt", "8h", 0.3364, 0.3364, 0], ["Al", "2a", 0, 0, 0]]}}, "notes_on_the_results": {"notes": ["Another structure of this formula, one built by analogy with a form of Pd₄Pt₄Ga, in space group I4/mmm too but with its atoms arranged differently, lies 18 meV per atom below the crystal. That structure has a formation energy of −0.340 eV per atom and 14.8 Å³ per atom, and is listed with 9 atoms in its primitive cell. On its own mesh of k-points, that structure's gap is zero in r²SCAN.", "The relaxed crystal is itself among the listed phases, one from Alexandria.", "No lower state came from starting with parallel or opposed spins."]}, "run_times": {"relaxation_and_ground_state": ["The learned potential PET-MAD, first guess at the structure, which DFT may not use (9 atoms): 12 s on 4 vCPUs (AMD EPYC).", "r²SCAN single point, 10 runs (9 atoms): from 9 s (320 k-points, light settings) to 35 s (320 k-points, spin-polarised, light settings) on 4 vCPUs, summing to 3.2 min.", "r²SCAN single point, 8 runs (spin-polarised, light settings): from 7 s (18 atoms, 160 k-points) to 21 s (18 atoms, 180 k-points) on 16 vCPUs (AMD EPYC), summing to 96 s.", "r²SCAN relaxation (9 atoms, 320 k-points, 5 steps): 17 s on 4 vCPUs (AMD EPYC).", "r²SCAN single point with band energies (9 atoms, 320 k-points, bands at 159 k-points): 31 s on 4 vCPUs (AMD EPYC).", "r²SCAN single point with density of states (9 atoms, 192 k-points, 1,536-point k-mesh for the density of states): 21 s on 4 vCPUs (AMD EPYC).", "r²SCAN+SOC single point with density of states (9 atoms, 192 k-points, 1,536-point k-mesh for the density of states): 22 s on 16 vCPUs (AMD EPYC).", "Together these used 50 vCPU-minutes."]}}